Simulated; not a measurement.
{"formula": "C6H6AgClN4O4", "space_group": "P-1", "property": "orbital make-up of the electronic states", "method": {"name": "r²SCAN+rVV10, with Löwdin's projections of the states", "program": "our DFT code", "known_error": "In our tests on 61 crystals, our DFT code and VASP agreed within 0.05 eV on a centre and 1 point on a share nine times in ten, but another choice of orbitals often changes a share by 10 to 60% of itself, and typically moves a centre by 0.1 eV, or by 0.3 for an early metal's d and 0.7 for a metal's p."}, "notes": ["Our DFT code projects the states on free atoms' orbitals, made orthogonal by Löwdin's method, and our own script averages over energy, so counts and shares are approximate.", "A shell's centre is the mean energy of the middle 80% of its filled states, over all its element's atoms, and its marks are the means around their 10% and 90% points. Its count includes its share of the bonds, so a formally empty shell has one too.", "Energies are from the valence-band top, and states are counted down to −12 eV. A shell may have gaps between its marks, so its centre is a mean and needn't be a level. Weight in a distant band can pull a mark far out, and the centre too.", "The shares of the highest filled and the lowest empty state are means over any states that are degenerate with them. Those within 0.3 eV can differ, since a flatter band nearby can outweigh that state.", "The rest of the states lies in shells that aren't named, such as most elements' outer s, or in no orbital, as between the atoms. Most metals' empty p shells aren't projected on, so their neighbours' counts and shares take in part of that weight.", "The remaining notes are on the crystal's structure and ground state.", "r²SCAN+rVV10 puts Cu's and Ag's filled d levels too high, so such a compound's gap is typically 0.6 to 1.1 eV too narrow, and can close."], "caution": "Some of these results are doubtful; see the notes after them.", "structure": {"cell": {"a": 6.6, "b": 7.621, "c": 9.976, "alpha": 82.27, "beta": 74.84, "gamma": 78.73}, "sites": [["Ag", "2i", 0.2459, 0.045, 0.252], ["C", "2i", 0.2373, 0.1036, 0.5588], ["C", "2i", 0.2399, 0.9888, 0.948], ["C", "2i", 0.26, 0.8299, 0.6662], ["C", "2i", 0.2491, 1.0081, 0.688], ["C", "2i", 0.2602, 0.0774, 0.8133], ["C", "2i", 0.2971, 0.2468, 0.8269], ["O", "2i", 0.0801, 0.4186, 0.3008], ["O", "2i", 0.1873, 0.7018, 0.2226], ["O", "2i", 0.344, 0.5069, 0.3875], ["O", "2i", 0.424, 0.4347, 0.1541], ["N", "2i", 0.2426, 0.9917, 0.4657], ["N", "2i", 0.2564, 0.8262, 0.5329], ["N", "2i", 0.261, 0.0963, 0.0365], ["N", "2i", 0.2952, 0.2527, 0.9611], ["H", "2i", 0.2107, 0.8542, 0.9852], ["H", "2i", 0.2257, 0.2461, 0.529], ["H", "2i", 0.2659, 0.7166, 0.4818], ["H", "2i", 0.2755, 0.7084, 0.7343], ["H", "2i", 0.3338, 0.3492, 1.0066], ["H", "2i", 0.3244, 0.3601, 0.7513], ["Cl", "2i", 0.2565, 0.5162, 0.2663]], "relaxed_in": "r²SCAN+rVV10", "starting_structure": "a measured one from the Crystallography Open Database"}, "values": {"filled_shells": {"Ag 4d": {"electrons_per_atom": 9.8, "centre_eV": -2.1, "lower_mark_eV": -3.8, "upper_mark_eV": -0.7}, "C 2p": {"electrons_per_atom": 2.8, "centre_eV": -5.46, "lower_mark_eV": -10.3, "upper_mark_eV": -1.1}, "O 2p": {"electrons_per_atom": 4.7, "centre_eV": -4.33, "lower_mark_eV": -9.0, "upper_mark_eV": -1.9}, "N 2p": {"electrons_per_atom": 3.4, "centre_eV": -5.91, "lower_mark_eV": -10.8, "upper_mark_eV": -1.4}, "H 1s": {"electrons_per_atom": 0.6, "centre_eV": -7.74, "lower_mark_eV": -11.0, "upper_mark_eV": -5.1}, "Cl 3p": {"electrons_per_atom": 1.4, "centre_eV": -8.83, "lower_mark_eV": -9.1, "upper_mark_eV": -7.2}}, "shares_within_0.3_eV_of_the_valence_band_top_percent": {"C 2p": 41, "Ag 4d": 28, "N 2p": 20, "O 2p": 1, "the rest": 9}, "shares_within_0.3_eV_of_the_conduction_band_bottom_percent": {"N 2p": 45, "C 2p": 43, "the rest": 10}, "shares_of_the_highest_filled_state_percent": {"C 2p": 43, "Ag 4d": 27, "N 2p": 21, "O 2p": 1, "the rest": 8}, "shares_of_the_lowest_empty_state_percent": {"C 2p": 44, "N 2p": 43, "the rest": 12}}, "ground_state": {"method": "r²SCAN+rVV10", "program": "our DFT code", "energy_above_hull_meV_per_atom": 611, "magnetic_order": "none"}, "notes_on_the_results": {"notes": ["What a shell has below the lowest energy that is counted, as in the 2s bands of N, O and F, is left out, so its count can be short. That limit may run through a band here, so the marks and centres of C 2p, N 2p and H 1s may depend on it.", "The remaining notes are on the crystal's structure and ground state.", "Its volume ends 7% smaller than in the measured structure from which it began. The calculation leaves out thermal and zero-point expansion."]}, "run_times": {"this_property": ["Our DFT code, r²SCAN+rVV10 single point with density of states (44 atoms, 48 k-points, 432-point k-mesh for the density of states): 98 s on 16 vCPUs (AMD EPYC)."]}}